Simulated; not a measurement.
{"formula": "Ba3Pt2Au4", "space_group": "C2/m", "property": "electric field gradients and quadrupole couplings", "method": {"name": "r²SCAN", "program": "dft", "known_error": "These runs use's own PAW data, which differ from the ground state's."}, "notes": ["The gradients are for atoms at rest. Vzz is the tensor's principal value of largest size. A coupling is the size of eQVzz/h, for the isotope's tabulated quadrupole moment Q (Stone, IAEA, INDC(NDS)-0833, 2021). A site's number counts its element's sites in the structure's order.", "Spin–orbit coupling is left out, which can move the gradients at and beside Pt and Au. In our tests it moved some heavy elements' by next to nothing, and Bi's in Bi₂Se₃ by over half.", "We haven't compared a gradient at Pt with measurement, so the known error doesn't cover it."], "caution": "Some of these results are doubtful; see the notes after them.", "structure": {"cell": {"a": 11.842, "b": 4.726, "c": 9.188, "beta": 105.64}, "sites": [["Ba", "2a", 0, 0, 0], ["Ba", "4i", 0.3298, 0, 0.34], ["Pt", "4i", 0.3936, 0, 0.7205], ["Au", "4i", 0.0522, 0, 0.3822], ["Au", "4i", 0.279, 0, 0.938]], "relaxed_in": "r²SCAN", "starting_structure": "a calculated one from the Alexandria database"}, "values": {"sites": {"Ba1": {"Vzz_1e21_V_per_m2": -4.94, "asymmetry": 0.33, "isotope": "137Ba", "quadrupole_coupling_size_MHz": 28.2, "highest_NQR_line_MHz": 14.4}, "Ba2": {"Vzz_1e21_V_per_m2": -4.94, "asymmetry": 0.14, "isotope": "137Ba", "quadrupole_coupling_size_MHz": 28.2, "highest_NQR_line_MHz": 14.2}, "Pt": {"Vzz_1e21_V_per_m2": 22.3, "asymmetry": 0.11}, "Au1": {"Vzz_1e21_V_per_m2": 32.1, "asymmetry": 0.34, "Vzz_axis": "at 89° to its shortest bond (to Pt)", "isotope": "197Au", "quadrupole_coupling_size_MHz": 425, "highest_NQR_line_MHz": 216}, "Au2": {"Vzz_1e21_V_per_m2": 29.8, "asymmetry": 0.36, "Vzz_axis": "at 88° to its shortest bond (to Pt)", "isotope": "197Au", "quadrupole_coupling_size_MHz": 394, "highest_NQR_line_MHz": 201}}}, "ground_state": {"method": "r²SCAN", "program": "dft", "energy_above_hull_meV_per_atom": 54, "magnetic_order": "none"}, "notes_on_the_results": {"notes": ["By Löwdin's projections in the DFT code, Au1's d orbitals hold 9.71 electrons, and dxy + dx²−y² − (dxz + dyz)/2 − dz² is −0.02, with z along the axis of Vzz; Au2's d orbitals hold 9.74 electrons, and dxy + dx²−y² − (dxz + dyz)/2 − dz² is −0.01, with z along the axis of Vzz. These counts move charge from anions to cations, so they compare only between sites with like neighbours, and to about 0.03 electron. A positive imbalance makes Vzz more positive, but uneven p orbitals, which aren't counted, often outweigh it.", "The gradient at Pt is what is left of large parts that cancel.", "The gradient at Au1 and Au2 is less sure than the known error says. Those of linear gold(I) were 11 to 38% too small, and those of square-planar gold(III) up to 1.9 mm/s off, most of all where the measured one is near zero.", "At Ba1, Ba2 and Pt, a coarser mesh of k-points may change the gradient by up to a quarter, or by 0.04 × 10²¹ V/m² where it is small."]}, "run_times": {"this_property": ["r²SCAN single point with electric field gradients (9 atoms, 1,728 k-points): 73 s on 16 vCPUs (Intel Xeon).", "r²SCAN single point with electric field gradients on a coarser k-mesh as a check (9 atoms, 768 k-points): 88 s on 4 vCPUs (Intel Xeon).", "r²SCAN single point (9 atoms, 450 k-points): 24 s on 16 vCPUs (AMD EPYC).", "Together these used 32 vCPU-minutes."]}}